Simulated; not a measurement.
{"formula": "K2Ag2GeS4", "space_group": "Fddd", "property": "large polarons", "method": {"name": "r²SCAN, by Fröhlich's model and Feynman's solution of it, from the band masses, the Born charges and the vibrations at Γ", "program": "dft", "known_error": "In our tests on six simple semiconductors and halides, the electrons' coupling lay within 20% of the value that follows from measurements in five (listed by Devreese, arXiv:cond-mat/0004497) and was half of it in CuCl (whose measured phonon we took from memory), and holes, edges of d or f bands and compounds of Pb, Bi or Po weren't tested."}, "notes": ["Masses are in electron masses, at the polar phonons' energy from each band edge, and α is the Fröhlich coupling. The model leaves out short-range forces, which can trap a carrier whatever its α.", "Here k is in the reciprocal vectors of the cell that is given.", "The remaining notes are on the crystal's structure and ground state.", "The crystal's relaxation began in space group C2/c with 18 atoms in the primitive cell, and ended within 0.03 Å of the higher symmetry of space group Fddd.", "r²SCAN puts Cu's and Ag's filled d levels too high, so such a compound's gap is typically 0.6 to 1.1 eV too narrow, and can close."], "caution": "Some of these results are doubtful; see the notes after them.", "structure": {"origin_choice": 2, "cell": {"a": 6.378, "b": 13.378, "c": 21.075}, "sites": [["K", "16g", 0.125, 0.125, 0.3123], ["Ag", "16g", 0.125, 0.125, 0.5516], ["Ge", "8a", 0.125, 0.125, 0.125], ["S", "32h", 0.0668, 0.273, 0.4357]], "relaxed_in": "r²SCAN", "starting_structure": "a measured one from the Crystallography Open Database"}, "values": {"electron_frohlich_coupling": null, "electron_polaron_binding_meV": null, "electron_polaron_mass_m_e": null, "hole_frohlich_coupling": null, "hole_polaron_binding_meV": null, "hole_polaron_mass_m_e": null, "mean_longitudinal_polar_phonon_meV": null}, "ground_state": {"method": "r²SCAN", "program": "dft", "energy_above_hull_meV_per_atom": 0, "magnetic_order": "none"}, "notes_on_the_results": {"notes": ["A polar vibration is so soft that the coupling depends on small errors in the forces. The lowest polar one lies at 38 cm⁻¹, and its kinetic energy is 71% Ag, 16% K and 12% S. Adding (2.5 meV)² to the square of each vibration's energy changes the coupling by more than our limit of 8%.", "ε∞ is 4.78 and ε₀ is 11.1, and 1/ε∞ − 1/ε₀, as a mean over directions, is 0.119. The longitudinal polar modes that screen most lie between 7 and 48 meV. One mean stands for them only roughly. Of all this, only ε∞ counts as a value.", "Electrons, at Γ: the conductivity mass is 0.30, and α uses ⟨√m⟩² = 0.30. Summed over the polar modes, α is 1.99, and with a mean phonon of 17 meV the length √(ħ/2mω) is 27.5 Å. The polaron is bound by 34.4 meV, and its mass is 0.43. None of these numbers for the electrons counts as a value, since they rest on that soft vibration.", "Holes, at Γ: the conductivity mass is 1.0, and α uses ⟨√m⟩² = 1.5. Summed over the polar modes, α is 4.49, and with a mean phonon of 17 meV the length √(ħ/2mω) is 12.5 Å. The polaron is bound by 80.2 meV, and its mass is 9.0. With the band's anisotropy, the coupling is taken to add to the polaron's mass as α = 6.32 would in a round band. By direction and band, the masses run from about 0.41 to 6.4 or more, so one mass stands for them only roughly. The polaron's mass is unsure, since at so strong a coupling it rises steeply with any error in α, and the carrier may trap itself. Another valley at a point near k = (0.22, 1, 1), 0.05 eV further from the gap, is left out. None of these numbers for the holes counts as a value, since they rest on that soft vibration."]}, "run_times": {"this_property": ["r²SCAN DFPT Γ-point phonons, permittivity and Born charges with their ground state (18 atoms, 48 k-points, further k-points of its own for the field's response): 74 s on 16 vCPUs (AMD EPYC).", "r²SCAN DFPT Γ-point phonons with their ground state (18 atoms, 144 k-points): 2.6 min on 16 vCPUs (AMD EPYC).", "r²SCAN single point with band energies (18 atoms, 24 k-points, bands at 105 k-points): 20 s on 16 vCPUs (AMD EPYC).", "r²SCAN single point with band energies, 2 runs (18 atoms, 24 k-points, bands at 15 k-points): 21 s each on 4 vCPUs (AMD EPYC).", "Together these used 70 vCPU-minutes."]}}